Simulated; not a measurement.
{"formula": "BaAu6Si", "space_group": "R-3m", "property": "relaxed structure and formation energy", "method": {"name": "r²SCAN", "program": "dft", "known_error": "On alloys and other crystals with few anions or none in our tests, it missed measured formation enthalpies by 0.05 eV per atom and volumes by 1.5% on average. Its competing phases and elements may have used any of our builds. Put on one zero, their energies agreed within 0.13 meV per atom in nine of ten, but about one magnetic run in fifty ended in another state."}, "notes": ["A learned potential took the relaxation's first steps, and DFT finished it. No distortion of lower symmetry was looked for, except any that an order of spins or orbitals brings, so the crystal may be unstable against one.", "The values with spin–orbit coupling rest on a further run, with no atom moved. All the others leave it out.", "The hull is built from a list of measured and predicted phases of these elements, in the same method. Most of those were relaxed by a learned potential and then loosely by DFT, which in a few left the potential's cell as it was.", "In our tests the cohesive energies of 22 transition metals missed by 0.4 eV per atom on average, and a compound carries its elements' errors in proportion.", "The states at the Fermi level are averaged over about 0.1 eV.", "The formation energy is relative to bcc Ba, fcc Au and diamond Si.", "Our list of phases has no other structure of this formula, so none was compared."], "structure": {"cell": {"a": 6.695, "c": 13.725}, "sites": [["Ba", "3a", 0, 0, 0], ["Au", "18h", 0.137, 0.863, 0.234], ["Si", "3b", 0, 0, 0.5]], "relaxed_in": "r²SCAN", "before_relaxation": {"source": "a calculated one from the Alexandria database", "space_group": "R-3m", "cell": {"a": 6.765, "c": 13.865}, "sites": [["Ba", "3a", 0, 0, 0], ["Au", "18h", 0.1374, 0.8626, 0.2342], ["Si", "3b", 0, 0, 0.5]]}}, "values": {"formation_energy_eV_per_atom": -0.365, "energy_above_hull_meV_per_atom": 40, "cohesive_energy_eV_per_atom": 3.77, "band_gap_eV": 0.0, "states_at_fermi_level_per_eV_per_atom": 0.35, "unenhanced_sommerfeld_coefficient_mJ_per_K2_per_mol_of_atoms": 0.83, "density_g_per_cm3": 12.6, "volume_Å3_per_atom": 22.2, "magnetic_order": "none", "formation_energy_with_spin_orbit_eV_per_atom": -0.365, "band_gap_with_spin_orbit_eV": 0.0, "states_at_fermi_level_with_spin_orbit_per_eV_per_atom": 0.37, "dimensions_of_bonding": 3, "is_polar": false, "nearest_neighbours_Å": {"Au–Si": 2.46, "Ba–Au": 3.58}, "neighbours": {"Ba": "18 Au (6 at 3.58 and 12 at 3.63 Å)", "Au": "1 Si at 2.46 Å, 5 Au (2 at 2.75, 1 at 2.81 and 2 at 2.93 Å) and 3 Ba (1 at 3.58 and 2 at 3.63 Å)", "Si": "6 Au at 2.46 Å"}, "lowest_mixture_of_other_formulas": [{"formula": "BaAu5Si2", "space_group": "Pnma", "share_of_atoms": 0.5, "formation_energy_eV_per_atom": -0.442, "structure_is_by_analogy": true}, {"formula": "Ba2Au17", "space_group": "R-3m", "share_of_atoms": 0.339, "formation_energy_eV_per_atom": -0.313, "structure_is_from": "Alexandria"}, {"formula": "BaAu5", "space_group": "P6/mmm", "share_of_atoms": 0.161, "formation_energy_eV_per_atom": -0.486, "structure_is_from": "the Materials Project"}], "energy_above_that_mixture_meV_per_atom": 40}, "notes_on_the_results": {"notes": ["The relaxed crystal is itself among the listed phases, one from Alexandria.", "No lower state came from starting with parallel spins."]}, "run_times": {"relaxation_and_ground_state": ["The learned potential PET-MAD, first guess at the structure, which DFT may not use (8 atoms): 9 s on 4 vCPUs (Intel Xeon).", "r²SCAN single point, 5 runs (8 atoms): from 7 s (4×4×4 k-mesh, spin-polarised) to 17 s (676 k-points) on 4 vCPUs, summing to 57 s.", "r²SCAN relaxation (8 atoms, 6×6×6 k-mesh, 5 steps): 19 s on 4 vCPUs (Intel Xeon 6975P-C).", "r²SCAN single point with band energies (8 atoms, 7×7×7 k-mesh, bands at 162 k-points): 9 s on 16 vCPUs (Intel Xeon).", "r²SCAN single point with density of states (8 atoms, 5×5×5 k-mesh, 10×10×10 k-mesh for the density of states): 20 s on 4 vCPUs (Intel Xeon Platinum 8488C).", "r²SCAN+SOC single point with density of states (8 atoms, 5×5×5 k-mesh, 10×10×10 k-mesh for the density of states): 21 s on 16 vCPUs (AMD EPYC).", "Together these used 15 vCPU-minutes."]}}